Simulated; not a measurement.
{"formula": "Y5Ta2O12", "space_group": "C2/m", "property": "surface energy and work function", "of": {"face": "(1 1 -2)", "termination": "O, with TaO4 at 0.41 Å, O at 0.86 Å and 2 Y at 1.10 Å beneath it as cut"}, "method": {"name": "r²SCAN on a slab", "program": "dft", "known_error": "In our r²SCAN tests, work functions were 0.2 eV too low on average and up to 0.7 (37 faces of 16 crystals), and five elements' mean surface energies within 21% of measurement; compounds' are untested."}, "notes": ["The surface stress is rough: in our test on one face of a metal, it went from 0.8 to 1.9 N/m with the mesh and the thickness.", "The cut breaks 12.2 Y–O (2.26 to 2.45 Å) and 2.4 Ta–O (2.08 Å) bonds per nm², for the two new faces together.", "The slab is bare and stoichiometric. A learned potential (PET-OMat) chose its cut and starting positions, from which r²SCAN relaxed it, with its middle held. A reconstruction may have been missed, and no other thickness was tried.", "The values leave out spin–orbit coupling."], "caution": "Some of these results are doubtful; see the notes after them.", "values": {"surface_energy_J_per_m2": 0.98, "work_function_eV": null, "tensile_surface_stress_averaged_over_directions_N_per_m": 1.6, "outer_atoms_move_out_from_slab_middle_A": {"O": -0.09}}, "structure": {"cell": {"a": 12.371, "b": 5.854, "c": 7.373, "beta": 107.43}, "sites": [["Y", "2a", 0, 0, 0], ["Y", "4i", 0.3014, 0, 0.1366], ["Y", "4i", 0.3082, 0, 0.6746], ["Ta", "4h", 0, 0.2424, 0.5], ["O", "4i", 0.0008, 0, 0.3068], ["O", "4i", 0.499, 0, 0.6946], ["O", "8j", 0.1542, 0.2504, 0.0741], ["O", "8j", 0.1649, 0.2656, 0.5845]], "relaxed_in": "r²SCAN", "starting_structure": "a calculated one from the Alexandria database", "slab": {"atoms": 76, "thickness_A": 12.5, "surface_cell": {"a": 6.84, "b": 11.93, "gamma": 90.8}}}, "ground_state": {"method": "r²SCAN", "program": "dft", "energy_above_hull_meV_per_atom": 37, "magnetic_order": "none"}, "notes_on_the_results": {"notes": ["The crystal has next to no gap, but the slab has one of 0.94 eV, and its Fermi level is taken at the middle of that. So its levels are unreliable, and aren't given as values.", "By its gap, even the slab's middle seems to have lost the crystal's carriers. So the surface energy and stress may depend on the slab's thickness, and needn't be a thick crystal's."]}, "run_times": {"this_property": ["The learned potential PET-OMat, first guess at the structure, which DFT may not use (19 atoms): 14 s on 4 vCPUs (Intel Xeon).", "The learned potential PET-OMat, screening and relaxations of candidate slabs, 4 runs: from 85 s (at most 112 atoms, 1 face) to 5.1 min (at most 112 atoms, 14 faces) on 16 vCPUs, summing to 12 min.", "r²SCAN relaxation in a fixed cell, 3 runs (cell with vacuum): from 32 s (38 atoms, 35 k-points, 6 steps) to 2.9 min (76 atoms, 24 k-points, 10 steps) on 16 vCPUs (AMD EPYC), summing to 4.8 min.", "r²SCAN single point, 6 runs: from 37 s (19 atoms, 10×10×10 k-mesh) to 1.8 min (76 atoms, 40 k-points, cell with vacuum) on 16 vCPUs (AMD EPYC), summing to 6.3 min.", "r²SCAN single point with band energies (76 atoms, 40 k-points, bands at 17 k-points, cell with vacuum): 2.1 min on 16 vCPUs (AMD EPYC).", "Together these used 6.8 vCPU-hours.", "These runs were for 3 cuts of its faces together."]}}